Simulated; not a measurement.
{"formula": "PuO2(SO4)", "space_group": "P2_1/c", "property": "refractive index and optical absorption", "method": {"name": "r²SCAN by independent particles, moved to HSE06's gap, without excitons, local fields, phonons or spin–orbit coupling", "program": "dft", "known_error": "We have no test on magnets, and in our tests on 54 other crystals with direct gaps over 1.2 eV, it missed the refractive index measured below the gap by 3% on average."}, "notes": ["In a magnet one shift for all transitions is crude, and those within an ion's own shell, which colour many such crystals, are missing. With Pu, spin–orbit coupling could lower the edge by anything from almost nothing to about 1.2 eV, and no value from this spectrum is corrected for that. If p, d or f levels of Pu form a band edge, spin–orbit coupling mixes them, which can brighten a weak or forbidden transition, though not one that parity forbids, and can shrink the spread between polarisations. r²SCAN misplaces the f levels of Pu, so the transitions from or to them are unreliable.", "Spin–orbit coupling, which is left out, splits a partly filled f shell, and may change the gap and this spectrum markedly.", "The onsets share the error of HSE06's gap. We have no test on such magnets, and in our tests on four magnetic dioxides of actinides HSE06 missed the measured gap by 0.3 eV on average.", "Coordinates of k are in the reciprocal axes of the conventional cell.", "The remaining notes are on the crystal's structure and ground state.", "A partly filled 5f shell has several states in r²SCAN, and a calculation can end in one that is up to 0.1 eV per atom above the lowest, with another gap and another ranking of the magnetic orders.", "r²SCAN puts the filled 5f levels of plutonium too high and the empty ones too low, so the real gap may be much wider than r²SCAN's, as it was by 1.5 to 2 eV in our tests of three dioxides.", "r²SCAN can choose the wrong magnetic order, or give one to a crystal that really has none."], "caution": "The crystal's structure or ground state is in some doubt; see the notes after the results.", "structure": {"cell": {"a": 6.71, "b": 7.005, "c": 11.586, "beta": 106.24}, "sites": [["Pu", "4e", 0.1854, 0.2104, 0.3293], ["S", "4e", 0.2753, 0.5508, 0.108], ["O", "4e", 0.0678, 0.4724, 0.7313], ["O", "4e", 0.1257, 0.7028, 0.1132], ["O", "4e", 0.3031, 0.1129, 0.9282], ["O", "4e", 0.22, 0.1286, 0.6588], ["O", "4e", 0.2679, -0.0195, 0.4807], ["O", "4e", 0.4858, 0.6089, 0.1767]], "relaxed_in": "r²SCAN", "starting_structure": "a guess, made by putting other elements into another crystal's structure, and relaxing or resizing it with learned potentials"}, "values": {"refractive_index_at_long_wavelengths": 1.77, "electronic_permittivity": 3.15, "refractive_index_at_589_nm": 1.84, "refractive_index_at_589_nm_by_polarisation": {"at 10° from a": 1.81, "at 26° from c": 1.85, "along b": 1.86}, "birefringence_at_long_wavelengths": 0.07, "birefringence_at_589_nm": 0.044, "abbe_number": 13, "onset_of_direct_absorption_at_1_per_μm_eV": 3.21, "onset_above_band_gap_eV": 0.02, "onset_of_direct_absorption_at_10_per_μm_eV": 3.47, "direct_absorption_at_589_nm_per_μm": 0, "efficiency_of_an_ideal_solar_cell_0.5_μm_thick_by_direct_absorption_percent": 2.8}, "ground_state": {"method": "r²SCAN", "program": "dft", "energy_above_hull_meV_per_atom": 0, "magnetic_order": "ferromagnetic", "kind_of_order_is_decided_in_this_method": false}, "notes_on_the_results": {"notes": ["Every transition is moved up by 1.48 eV, which makes the least direct gap 3.18 eV, as in HSE06. That is also its band gap.", "The transition across r²SCAN's least direct gap, at a point near k = (0.18, 0, 0.07), is forbidden or nearly so: its Kane energy 2|p|²/m is under 0.01 eV. No transition at that point up to 3.0 eV higher has a mean Kane energy of 1 eV.", "Some polarisation reaches 1 per μm at 3.19 eV, and at 3.28 eV all of them do, a spread of 0.09 eV. The first polarisation lies at 33° from a and the last at 51° from c, 88° apart.", "Up to 10 eV, the mean ε₂, smoothed by 0.1 eV, has 5 peaks, of which the lowest in energy and the most prominent are 2.5 at 3.8 eV, 1.7 at 6.7 eV, 2.0 at 8.2 eV and 1.5 at 9.3 eV.", "Sunlight (AM1.5G) offers 1.1 mA/cm² above the band gap of 3.18 eV, of which a film 500 nm thick on a mirror, with no reflection at its front, absorbs 1.0. With only the radiative loss of a perfect absorber with that gap, a film's efficiency would be 2.8%.", "The remaining notes are on the crystal's structure and ground state.", "The crystal's relaxation moved far from the starting structure.", "The ground state's moments on plutonium are the spins alone, without the orbital moments that spin–orbit coupling brings. The real moments on plutonium, and their order, may be quite different, or they may vanish.", "The magnetic order is undecided, since the lowest states are too close to rank with confidence.", "The gap depends on the order: in r²SCAN and on the same k-points, another state, with opposed spins and no net moment, has a gap that is 0.07 eV wider."]}, "run_times": {"this_property": ["HSE06 single point with band energies, 2 runs (32 atoms, 12 k-points, bands at 8 k-points, spin-polarised): 15 to 24 min each on 16 vCPUs (Intel Xeon).", "PBEsol+U single point, 2 runs (32 atoms, 6 k-points, spin-polarised): 13 to 37 s each on 4 vCPUs (AMD EPYC).", "PBEsol+U search for the lowest filling of the orbitals (32 atoms, 6 k-points, spin-polarised, light settings): 92 s on 4 vCPUs (AMD EPYC).", "r²SCAN single point with independent-particle optics, 2 runs (32 atoms, 72 k-points, spin-polarised): 73 s (1 k-point for the optics, 96 empty bands) and 37 min (155 empty bands, k·p interpolation between the k-points) on 16 vCPUs.", "Together these used 21 vCPU-hours."]}}